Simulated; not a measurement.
{"formula": "Ta13W3", "space_group": "Amm2", "property": "electric field gradients and quadrupole couplings", "method": {"name": "r²SCAN", "program": "dft", "known_error": "In our tests on 74 crystals, 83 quadrupole couplings of various elements lay typically 10% from the measured ones, and within 25% four times in five, though small ones can be far off."}, "notes": ["The gradients are for atoms at rest. Vzz is the tensor's principal value of largest size. A coupling is the size of eQVzz/h, for the isotope's tabulated quadrupole moment Q (Stone, IAEA, INDC(NDS)-0833, 2021). A site's number counts its element's sites in the structure's order.", "Spin–orbit coupling is left out, which can move the gradients at and beside Ta and W. In our tests it moved some heavy elements' by next to nothing, and Bi's in Bi₂Se₃ by over half.", "We haven't compared a gradient at W1 and W2 with measurement, so the known error doesn't cover it."], "caution": "Some of these results are doubtful; see the notes after them.", "values": {"sites": {"Ta1": {"Vzz_1e21_V_per_m2": 4.21, "asymmetry": 0.54, "Vzz_axis": "along b", "isotope": "181Ta", "quadrupole_coupling_size_MHz": 322, "highest_NQR_line_MHz": 67.0}, "Ta2": {"Vzz_1e21_V_per_m2": -5.02, "asymmetry": 0.83, "Vzz_axis": "along c", "isotope": "181Ta", "quadrupole_coupling_size_MHz": 385, "highest_NQR_line_MHz": 76.3}, "Ta3": {"Vzz_1e21_V_per_m2": 4.55, "asymmetry": 0.42, "Vzz_axis": "along b", "isotope": "181Ta", "quadrupole_coupling_size_MHz": 349, "highest_NQR_line_MHz": 73.3}, "Ta4": {"Vzz_1e21_V_per_m2": -3.78, "asymmetry": 0.28, "Vzz_axis": "along its bonds to Ta and W", "isotope": "181Ta", "quadrupole_coupling_size_MHz": 290, "highest_NQR_line_MHz": 61.7}, "Ta5": {"Vzz_1e21_V_per_m2": 3.82, "asymmetry": 0.68, "Vzz_axis": "along c", "isotope": "181Ta", "quadrupole_coupling_size_MHz": 293, "highest_NQR_line_MHz": 59.7}, "Ta6": {"Vzz_1e21_V_per_m2": 4.84, "asymmetry": 0.31, "Vzz_axis": "at 83° to its shortest bond (to W)", "isotope": "181Ta", "quadrupole_coupling_size_MHz": 371, "highest_NQR_line_MHz": 78.7}, "Ta7": {"Vzz_1e21_V_per_m2": -4.26, "asymmetry": 0.46, "Vzz_axis": "at 13° to its shortest bond (to W)", "isotope": "181Ta", "quadrupole_coupling_size_MHz": 327, "highest_NQR_line_MHz": 68.4}, "W1": {"Vzz_1e21_V_per_m2": 3.13, "asymmetry": 0.47}, "W2": {"Vzz_1e21_V_per_m2": -3.28, "asymmetry": 0.49}}}, "structure": {"cell": {"a": 6.529, "b": 9.27, "c": 9.301}, "sites": [["Ta", "2a", 0, 0, 0], ["Ta", "2a", 0, 0, 0.4907], ["Ta", "2b", 0.5, 0, 0.0009], ["Ta", "4c", 0.2528, 0, 0.7435], ["Ta", "4d", 0, 0.244, 0.2454], ["Ta", "4e", 0.5, 0.2445, 0.2459], ["Ta", "8f", 0.2528, 0.2467, 0.4962], ["W", "2b", 0.5, 0, 0.4926], ["W", "4c", 0.2519, 0, 0.2475]], "relaxed_in": "r²SCAN", "starting_structure": "a calculated one from the Alexandria database"}, "ground_state": {"method": "r²SCAN", "program": "dft", "energy_above_hull_meV_per_atom": 23, "magnetic_order": "none"}, "notes_on_the_results": {"notes": ["At Ta1, a coarser mesh of k-points changes the gradient by 6%.", "At Ta2, a coarser mesh of k-points changes the gradient by 12%.", "At Ta3, a coarser mesh of k-points changes the gradient by 9%.", "At Ta4, a coarser mesh of k-points changes the gradient by 9%.", "At Ta5, a coarser mesh of k-points changes the gradient by 11%.", "At Ta6, a coarser mesh of k-points changes the gradient by 10%.", "At Ta7, a coarser mesh of k-points changes the gradient by 14%.", "By Löwdin's projections, Ta2's d orbitals hold 4.14 electrons, and dxy + dx²−y² − (dxz + dyz)/2 − dz² is +0.04, with z along the axis of Vzz; Ta3's d orbitals hold 4.11 electrons, and dxy + dx²−y² − (dxz + dyz)/2 − dz² is −0.02, with z along the axis of Vzz; Ta6's d orbitals hold 4.13 electrons, and dxy + dx²−y² − (dxz + dyz)/2 − dz² is −0.02, with z along the axis of Vzz. These counts move charge from anions to cations, so they compare only between sites with like neighbours, and to about 0.03 electron. A positive imbalance makes Vzz more positive, but uneven p orbitals, which aren't counted, often outweigh it.", "At W1 and W2, a coarser mesh of k-points may change the gradient by up to a quarter, or by 0.04 × 10²¹ V/m² where it is small.", "Where the asymmetry is near 1, Vzz's sign and axis say little."]}, "run_times": {"this_property": ["r²SCAN single point with electric field gradients, 2 runs (16 atoms): 17 s (320 k-points) and 39 s (700 k-points) on 16 vCPUs (AMD EPYC).", "r²SCAN single point (16 atoms, 320 k-points): 22 s on 16 vCPUs (AMD EPYC).", "Together these used 21 vCPU-minutes."]}}